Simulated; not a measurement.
{"formula": "ZrZnIn", "space_group": "Amm2", "property": "electric field gradients and quadrupole couplings", "method": {"name": "r²SCAN", "program": "dft", "known_error": "In our tests on 74 crystals, 83 quadrupole couplings of various elements lay typically 10% from the measured ones, and within 25% four times in five, though small ones can be far off."}, "notes": ["The gradients are for atoms at rest. Vzz is the tensor's principal value of largest size. A coupling is the size of eQVzz/h, for the isotope's tabulated quadrupole moment Q (Stone, IAEA, INDC(NDS)-0833, 2021). A site's number counts its element's sites in the structure's order.", "Spin–orbit coupling is left out, which can move the gradients at and beside In. In our tests it moved some heavy elements' by next to nothing, and Bi's in Bi₂Se₃ by over half."], "caution": "Some of these results are doubtful; see the notes after them.", "structure": {"cell": {"a": 4.356, "b": 4.11, "c": 13.188}, "sites": [["Zr", "2a", 0, 0, 0], ["Zr", "2a", 0, 0, 0.3151], ["Zn", "2a", 0, 0, 0.6523], ["Zn", "2b", 0.5, 0, 0.4861], ["In", "2b", 0.5, 0, 0.1541], ["In", "2b", 0.5, 0, 0.8361]], "relaxed_in": "r²SCAN", "starting_structure": "a calculated one from the Alexandria database"}, "values": {"sites": {"Zr1": {"Vzz_1e21_V_per_m2": 5.48, "asymmetry": 0.12, "isotope": "91Zr", "quadrupole_coupling_size_MHz": 23.3, "highest_NQR_line_MHz": 6.98}, "Zr2": {"Vzz_1e21_V_per_m2": 4.83, "asymmetry": 0.43, "isotope": "91Zr", "quadrupole_coupling_size_MHz": 20.6, "highest_NQR_line_MHz": 5.97}, "Zn1": {"Vzz_1e21_V_per_m2": 4.88, "asymmetry": 0.76, "isotope": "67Zn", "quadrupole_coupling_size_MHz": 14.4, "highest_NQR_line_MHz": 3.96}, "Zn2": {"Vzz_1e21_V_per_m2": -5.04, "asymmetry": 0.57, "isotope": "67Zn", "quadrupole_coupling_size_MHz": 14.9, "highest_NQR_line_MHz": 4.22}, "In1": {"Vzz_1e21_V_per_m2": 15.6, "asymmetry": 0.15, "Vzz_axis": "along b", "isotope": "115In", "quadrupole_coupling_size_MHz": 291, "highest_NQR_line_MHz": 48.3}, "In2": {"Vzz_1e21_V_per_m2": -14.2, "asymmetry": 0.78, "Vzz_axis": "along a", "isotope": "115In", "quadrupole_coupling_size_MHz": 265, "highest_NQR_line_MHz": 41.9}}}, "ground_state": {"method": "r²SCAN", "program": "dft", "energy_above_hull_meV_per_atom": 43, "magnetic_order": "none"}, "notes_on_the_results": {"notes": ["By Löwdin's projections, In1's p orbital along the axis of Vzz holds 0.76 electrons, and the two across it 0.95 each on average; In2's p orbital along the axis of Vzz holds 1.00 electrons, and the two across it 0.82 each on average. These counts move charge from anions to cations, so they compare only between sites with like neighbours, and to about 0.03 electron. In our tests an imbalance of under 0.2 electron followed the gradient poorly.", "At Zr1, Zr2, Zn1 and Zn2, a coarser mesh of k-points may change the gradient by up to a quarter, or by 0.04 × 10²¹ V/m² where it is small.", "The remaining notes are on the crystal's structure and ground state.", "Another structure of this formula, one from OQMD in space group Cmmm, lies 15 meV per atom below the crystal."]}, "run_times": {"this_property": ["r²SCAN single point with electric field gradients, 2 runs (6 atoms): 17 s (1,728 k-points) and 51 s (3,600 k-points) on 16 vCPUs (Intel Xeon).", "r²SCAN single point (6 atoms, 768 k-points): 40 s on 4 vCPUs (Intel Xeon).", "Together these used 21 vCPU-minutes."]}}